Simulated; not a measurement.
{"formula": "AgCuCdSiTe4", "space_group": "I-4", "property": "point defect", "of": {"defect": "In on Cd's site"}, "method": {"name": "r²SCAN+rVV10 supercell at one k-point, searched from several starting structures in PBEsol, corrected for its size, and set against HSE06's band edges", "program": "VASP 6.6.1, with our DFT code for the band edges and the permittivity, and pydefect 0.10.1 for the correction", "known_error": "Twenty donors' levels were 0.15 eV from measured ones on average, but the seven deeper than 0.1 eV were 0.4 off and the worst 1.4; formation energies were 0.5 eV off for Schottky and Frenkel pairs, nearly all in halides, and a like calculation of neutral oxygen vacancies was 0.8 eV off."}, "notes": ["Charges from +1 to −1 were calculated, in a supercell of 48 atoms whose images lie 11.5 Å apart. There, at one mean-value k-point, away from Γ, VASP relaxed nine defect structures with PBEsol, and then, with r²SCAN+rVV10, the best at each charge that the defect held. A relaxation stops, often at its first step in the second functional, once it is predicted to gain under 4 meV more in the first or 8 meV in the second, and that gain is counted. One that runs out of steps may have up to 50 meV left. The size correction (after Kumagai and Oba) uses a static permittivity of 11.9 to 12.7 by axis.", "The remaining notes are on the crystal's structure and ground state.", "r²SCAN+rVV10 puts Cu's and Ag's filled d levels too high, so such a compound's gap is typically 0.6 to 1.1 eV too narrow, and can close.", "With spin–orbit coupling a gap in r²SCAN+rVV10 is usually too narrow, so it needn't be nearer the real one than the gap without."], "caution": "Some of these results are doubtful; see the notes after them.", "values": {"host_band_gap_eV": 1.16, "stable_charges": [1, 0, -1], "transition_levels": [{"charges": "+1/0", "above_valence_band_eV": 1.0, "below_conduction_band_eV": 0.16}, {"charges": "0/-1", "above_valence_band_eV": 1.11, "below_conduction_band_eV": 0.06}], "formation_energy_with_fermi_level_at_valence_band_top_eV": {"+1": 0.11, "0": 1.11, "-1": 2.22}, "formation_energy_with_fermi_level_in_mid_gap_eV": 0.69, "growth_for_these_energies": {"favours_the_defect": "most", "chemical_potentials_from_elements_at_0_K_eV": {"In": -1.27, "Cd": -1.02}, "in_equilibrium_with": ["the phases into which the crystal would decompose, in its place", "solid CdTe from the Materials Project", "solid Si₂Te₃ from our own calculations", "solid Ag₈SiTe₆ from Alexandria", "solid Cu₃SiTe₄ from Alexandria", "solid AgInSiTe₄ from our own calculations"]}, "unpaired_electrons": {"+1": 0, "0": 1, "-1": 0}, "capture_of_a_carrier": {"charge_before": 0, "captures": "hole", "zero_phonon_line_eV": 1.0, "relaxation_energy_eV": 0.21, "mean_phonon_energy_meV": 20, "huang_rhys_factor": 10.3, "classical_barrier_to_nonradiative_capture_eV": 0.76, "emission_peak_if_radiative_eV": 0.8, "emission_width_at_300_K_eV": 0.25}}, "structure": {"cell": {"a": 6.231, "c": 12.021}, "sites": [["Ag", "2a", 0, 0, 0], ["Cu", "2b", 0, 0, 0.5], ["Cd", "2c", 0, 0.5, 0.25], ["Si", "2d", 0, 0.5, 0.75], ["Te", "8g", 0.2151, 0.2581, 0.6214]], "relaxed_in": "r²SCAN+rVV10", "starting_structure": "a calculated one from the Open Quantum Materials Database"}, "ground_state": {"method": "r²SCAN+rVV10", "program": "our DFT code", "energy_above_hull_meV_per_atom": 12, "magnetic_order": "none"}, "notes_on_the_results": {"notes": ["Aligned by the mean electrostatic potential, HSE06's valence-band top lies 0.37 eV below r²SCAN+rVV10's, and its conduction-band bottom 0.15 eV above r²SCAN+rVV10's, whose gap is 0.64 eV with the supercell's settings. These values leave out spin–orbit coupling, which narrows the ground state's gap by 0.18 eV. Unless it is said below, a deep level stays put while those edges move, so its depth changes by that edge's shift.", "At a charge of +1, it has 4 Te at 2.85 Å, where Cd had 4 Te at 2.85 Å. At a charge of 0, with one unpaired electron and 41% of the atoms' spin on one In and one Te, it has 4 Te at 2.96 Å, where Cd had 4 Te at 2.85 Å. At a charge of −1, it has 4 Te at 2.96 to 3.54 Å, 1 Ag at 3.01 Å, 1 Cu at 3.01 Å and 1 Si at 3.47 Å, where Cd had 4 Te at 2.85 Å (of which 1 Te is now 4.15 Å away), and lies 1.6 Å off the site.", "These energies put the crystal 12 meV per atom above its competing phases of other formulas, which is within the functional's error, so it is taken as level with them, which narrows the chemical potentials' range or fixes them.", "At a charge of 0 the defect can capture a hole from the valence-band top, which frees 1.00 eV. The atoms then move, by 3.7 amu^½ Å in mass-weighted distance, and give 0.21 eV to phonons, so the emission peaks at 0.80 eV. Of that relaxation, 0.02 eV is the correction for the cell's size, mostly for the ions' polarisation beyond it. The motion and its forces are only those within the cell. By the forces that set off that motion, the phonons' mean energy is 20 meV, and so the Huang–Rhys factor is 10. That makes the band 0.15 eV wide at half its height in the cold, and 0.25 eV at 300 K. The two states' parabolas cross 0.76 eV up, which is the classical barrier to capture without light. Any error in HSE06's gap passes into these energies. Stiff modes rule the phonons' mean energy, so the Huang–Rhys factor is a lower bound. In our tests in GaN, this method's emission peaks were 0.15 to 0.9 eV too low.", "The level (0/−1) lies inside r²SCAN's own conduction band, and would leave the gap if it moved with that edge to HSE06's. The level (0/−1) lies so near the conduction-band bottom that the charge −1 may not be stable. The charge 0 is stable by only 0.05 eV, which is within this method's error, so it may not be stable at all. Only the nearest neighbours are listed, so longer bonds may be left out."]}, "run_times": {"this_property": ["Our DFT code, r²SCAN single point, 2 runs (8 atoms): 13 s (36 k-points) and 16 s (200 k-points) on 4 vCPUs.", "Our DFT code, r²SCAN single point with band energies, 3 runs (8 atoms): from 21 s (5×5×5 k-mesh, bands at 3 k-points) to 62 s (5×5×5 k-mesh, bands at 87 k-points) on 4 vCPUs (Intel Xeon), summing to 1.8 min.", "Our DFT code, HSE06 single point with band energies (8 atoms, 75 k-points, bands at 1 k-point): 65 s on 16 vCPUs (AMD EPYC).", "Our DFT code, HSE06 single point (8 atoms, 75 k-points): 52 s on 16 vCPUs (AMD EPYC).", "Our DFT code, r²SCAN DFPT Γ-point phonons, permittivity and Born charges with their ground state (8 atoms, 200 k-points, further k-points of its own for the field's response): 1.9 min on 16 vCPUs (AMD EPYC).", "pydefect, finite-size charge corrections, 10 runs: 2 to 3 s each on 4 vCPUs (AMD EPYC), summing to 28 s.", "Its runs, timed or not, include those on the perfect crystal, and any on an element, but not those behind its hull of competing phases."]}}